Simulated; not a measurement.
{"formula": "TlAg2IF2", "space_group": "P2_1/m", "property": "relaxed structure and formation energy", "method": {"name": "r²SCAN", "program": "our DFT code", "known_error": "On oxides and halides in our tests, it missed measured formation enthalpies by 0.07 eV per atom and volumes by 1% on average. Its competing phases and elements may have used any of our builds. Put on one zero, their energies agreed within 0.13 meV per atom in nine of ten, but about one magnetic run in fifty ended in another state."}, "notes": ["The values with spin–orbit coupling rest on a further run, with no atom moved. All the others leave it out. In our tests on six compounds, our DFT code and VASP differed by 0.01 eV per atom on average in the coupling's effect on the formation energy.", "The hull is built from a list of measured and predicted phases of these elements, in the same method. Most of those were relaxed by a learned potential and then loosely by DFT, which in a few left the potential's cell as it was.", "In our tests the cohesive energies of 22 transition metals missed by 0.4 eV per atom on average, and a compound carries its elements' errors in proportion.", "Without spin–orbit coupling, which lowers free atoms of Tl, Pb, Bi and Po, the cohesive energy is too high.", "A label such as Ag1 counts that element's sites, in the structure's order.", "The formation energy is relative to hcp Tl, fcc Ag, solid I₂ and F₂ molecules.", "Our list of phases has no other structure of this formula, so none was compared.", "r²SCAN puts Cu's and Ag's filled d levels too high, so such a compound's gap is typically 1 to 2 eV too narrow, and can close."], "values": {"formation_energy_eV_per_atom": -1.113, "energy_above_hull_meV_per_atom": 28, "cohesive_energy_eV_per_atom": 2.92, "band_gap_eV": 1.1, "gap_is_direct": false, "least_direct_gap_eV": 1.8, "density_g_per_cm3": 7.27, "volume_Å3_per_atom": 22.28, "magnetic_order": "none", "formation_energy_with_spin_orbit_eV_per_atom": -1.084, "band_gap_with_spin_orbit_eV": 1.08, "least_direct_gap_with_spin_orbit_eV": 1.74, "dimensions_of_bonding": 3, "is_polar": false, "nearest_neighbours_Å": {"Ag–F": 2.38, "Tl–F": 2.43, "Ag–I": 2.89}, "neighbours": {"Tl": "4 F (2 at 2.43 and 2 at 2.46 Å) and 1 Ag at 2.82 Å [TlF₄, all to one side, with angles of 70, 72 and 109°]", "Ag1": "2 F at 2.41 Å (73° apart), 1 Ag at 2.86 Å and 4 I (1 at 2.89, 1 at 3.01 and 2 at 3.20 Å)", "Ag2": "2 F at 2.38 Å (73° apart), 1 Tl at 2.82 Å, 1 Ag at 2.86 Å and 3 I (1 at 3.11 and 2 at 3.22 Å)", "I": "7 Ag at 2.89 to 3.22 Å", "F": "2 Ag at 2.38 and 2.41 Å and 2 Tl at 2.43 and 2.46 Å"}, "shortest_distances_of_other_pairs_Å": {"Tl–Tl": 4.0}, "lowest_mixture_of_other_formulas": [{"formula": "AgI", "space_group": "P6_3mc", "share_of_atoms": 0.333, "formation_energy_eV_per_atom": -0.311, "structure_is_from": "the Materials Project"}, {"formula": "Tl3F5", "space_group": "Pnma", "share_of_atoms": 0.333, "formation_energy_eV_per_atom": -2.007, "structure_is_from": "Alexandria"}, {"formula": "Ag2F", "space_group": "P-3m1", "share_of_atoms": 0.25, "formation_energy_eV_per_atom": -0.847, "structure_is_from": "the Materials Project"}, {"formula": "TlF", "space_group": "Pbcm", "share_of_atoms": 0.083, "formation_energy_eV_per_atom": -1.882, "structure_is_from": "the Materials Project"}], "energy_above_that_mixture_meV_per_atom": 28}, "structure": {"cell": {"a": 5.894, "b": 5.668, "c": 8.294, "beta": 105.22}, "sites": [["Tl", "2e", 0.1904, 0.25, 0.4265], ["Ag", "2e", 0.1983, 0.25, 0.8975], ["Ag", "2e", 0.5104, 0.25, 0.2268], ["I", "2e", 0.7153, 0.25, 0.917], ["F", "4f", 0.162, -0.0011, 0.6581]], "relaxed_in": "r²SCAN", "before_relaxation": {"source": "a calculated one from the Alexandria database", "space_group": "P2_1/m", "cell": {"a": 5.881, "b": 5.857, "c": 8.398, "beta": 102.26}, "sites": [["Tl", "2e", 0.1835, 0.25, 0.4207], ["Ag", "2e", 0.2025, 0.25, 0.8955], ["Ag", "2e", 0.5146, 0.25, 0.2174], ["I", "2e", 0.7172, 0.25, 0.9205], ["F", "4f", 0.1679, 0.0001, 0.6557]]}}, "notes_on_the_results": {"notes": ["DFT reaches this structure both by itself and after a learned potential has taken the relaxation's first steps. No distortion of lower symmetry was looked for, except any that an order of spins or orbitals brings, so the crystal may be unstable against one.", "Through its 4 F, Tl shares edges with 2 Tl and 2 Ag, and corners with 4 Ag. Through its 4 I and 2 F, Ag1 shares faces with 3 Ag, edges with 1 Tl and 4 Ag, and corners with 2 Tl and 9 Ag (Ag–I–Ag 107 to 174°). Through its 3 I and 2 F, Ag2 shares faces with 3 Ag, edges with 1 Tl and 2 Ag, and corners with 2 Tl and 7 Ag (Ag–I–Ag 107 to 163°).", "No moments survive from a start with parallel spins.", "The band gap is indirect, from a point near k = (0.5, 0.47, −0.5) to the zone-boundary point k = (0, 0, 0.5). The least direct gap lies at a point near k = (0.01, 0.06, −0.49). Here k is in the reciprocal axes of the conventional cell."]}, "run_times": {"relaxation_and_ground_state": ["The learned potential PET-MAD, first guess at the structure, which DFT may not use (12 atoms): 12 s on 4 vCPUs (AMD EPYC).", "Our DFT code, r²SCAN single point, 4 runs (12 atoms): from 12 s (24 k-points) to 51 s (160 k-points) on 4 vCPUs (Intel Xeon), summing to 1.7 min.", "Our DFT code, r²SCAN relaxation, 2 runs (12 atoms): 22 s (24 k-points, 6 steps) and 52 s (36 k-points, 7 steps) on 4 vCPUs (Intel Xeon).", "Our DFT code, r²SCAN single point with band energies (12 atoms, 36 k-points, bands at 100 k-points): 12 s on 16 vCPUs (Intel Xeon).", "Our DFT code, r²SCAN single point with band energies, 3 runs (12 atoms, 36 k-points): from 17 s (bands at 9 k-points) to 32 s (bands at 45 k-points) on 4 vCPUs (Intel Xeon), summing to 73 s.", "Our DFT code, r²SCAN+SOC single point with band energies (12 atoms, 24 k-points, bands at 15 k-points): 17 s on 16 vCPUs (Intel Xeon).", "Together these used 25 vCPU-minutes."]}}